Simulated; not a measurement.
{"formula": "AgCuO2", "space_group": "C2/m", "property": "point defect", "of": {"defect": "O vacancy"}, "method": {"name": "HSE06 supercell at one k-point, with the atoms held where r²SCAN left them after a search in PBEsol, and corrected for its size", "program": "VASP 6.6.1, with our DFT code for the band gap and the permittivities, and pydefect 0.10.1 for the correction", "known_error": "Seven anion vacancies' levels were 0.5 eV from measured ones on average; those tests had no host whose gap r²SCAN closes."}, "notes": ["Charges from +4 to −2 were calculated, in a supercell of 80 atoms whose images lie 10.2 Å apart. There, at one mean-value k-point, away from Γ, VASP relaxed twelve defect structures with PBEsol, and then, with r²SCAN, the best at each charge that the defect held. A relaxation stops, often at its first step in the second functional, once it is predicted to gain under 4 meV more in the first or 8 meV in the second, and that gain is counted. One that runs out of steps may have up to 50 meV left. The size correction (after Kumagai and Oba) uses a static permittivity of 6 to 22 by axis, from our DFT code's perturbation theory with r²SCAN. That functional gives this crystal next to no gap, so the permittivity is a rough one, from a coarse k-mesh that avoids the points of high symmetry, and with the response to a field in HSE06.", "The remaining notes are on the crystal's structure and ground state.", "A real form can lie above another if it is made at high pressure or temperature. DFT can also misrank two forms, as r²SCAN puts rutile above anatase, and hcp Co above bcc.", "r²SCAN binds monovalent Cu in oxides too weakly against divalent Cu and the metal, by about 0.1 eV for each Cu atom in our test against measurement. So it makes Cu₂O unstable against CuO and Cu, though the real one is stable."], "caution": "Some of these results are doubtful; see the notes after them.", "values": {"host_band_gap_eV": 0.89, "stable_charges": [0, -1], "transition_levels": [{"charges": "0/-1", "above_valence_band_eV": 0.36, "below_conduction_band_eV": 0.53}]}, "structure": {"cell": {"a": 6.18, "b": 2.781, "c": 5.909, "beta": 108.84}, "sites": [["Ag", "2a", 0, 0, 0], ["Cu", "2d", 0, 0.5, 0.5], ["O", "4i", 0.1324, 0, 0.7047]], "relaxed_in": "r²SCAN", "starting_structure": "a measured one from the Crystallography Open Database"}, "ground_state": {"method": "r²SCAN", "program": "our DFT code", "energy_above_hull_meV_per_atom": 28, "magnetic_order": "none"}, "notes_on_the_results": {"notes": ["VASP then ran HSE06 on two of the defect's structures and on the perfect cell, with the atoms held. Those are the states that were stable in r²SCAN or might become so, and the hybrid hasn't tested any other charge. The valence-band top is the perfect cell's highest level, moved by r²SCAN's step from its k-point to the true top, and the gap of 0.9 eV is HSE06's by our DFT code.", "As the Fermi level rises through the gap, the defect's charge goes from 0 to −1. (0/−1) lies 0.36 eV above the valence-band top and 0.53 eV below the conduction-band bottom. No positive state was found to be stable in the gap.", "Counting from the valence-band top, the study from r²SCAN's energies, in the same gap, has (0/−1) at 0.80 eV.", "At a charge of 0, its 2 nearest Cu (at first 1.85 Å away) move about 0.05 Å inwards, and its nearest Ag (at first 2.15 Å away) moves about 0.45 Å inwards. At a charge of −1, with one unpaired electron and 47% of the atoms' spin on two Cu, its 2 nearest Cu (at first 1.85 Å away) move about 0.05 Å inwards, and its nearest Ag (at first 2.15 Å away) moves about 0.45 Å inwards.", "At a charge of −1, HSE06 leaves a force of 0.7 eV/Å, net of any in the perfect cell, on an atom, so that state might gain up to some tenths of an eV by relaxing.", "In r²SCAN the crystal's bands meet or nearly do, so its step to the valence-band top is rough.", "The remaining notes are on the crystal's structure and ground state.", "The crystal lies 28 meV per atom above another structure of this formula, in space group P6_3/mmc.", "The ground state's bands, in r²SCAN, touch or overlap only slightly, and that functional can close a real gap."]}, "run_times": {"this_property": ["Our DFT code, r²SCAN single point (4 atoms, 192 k-points): 5 s on 4 vCPUs (AMD EPYC).", "Our DFT code, r²SCAN single point (4 atoms, 4,608 k-points): 12 s on 16 vCPUs (AMD EPYC).", "Our DFT code, HSE06 single point with band energies (4 atoms, 300 k-points, bands at 6 k-points): 68 s on 16 vCPUs (AMD EPYC).", "Our DFT code, HSE06 single point (4 atoms, 300 k-points): 33 s on 16 vCPUs (AMD EPYC).", "Our DFT code, r²SCAN single point with band energies (4 atoms, 432 k-points, bands at 4 k-points): 7 s on 4 vCPUs (AMD EPYC).", "Our DFT code, r²SCAN DFPT permittivity and Born charges with their ground state, stopped by an error (4 atoms, 192 k-points): 45 s on 16 vCPUs (AMD EPYC).", "Our DFT code, HSE06 DFPT permittivity and Born charges with their ground state (4 atoms, 192 k-points): 8.1 min on 16 vCPUs (AMD EPYC).", "Our DFT code, r²SCAN DFPT Γ-point phonons with their ground state (4 atoms, 192 k-points): 5.2 min on 4 vCPUs (AMD EPYC).", "pydefect, finite-size charge corrections, 13 runs: 2 to 4 s each on 4 vCPUs (Intel Xeon), summing to 31 s.", "Its runs, timed or not, include those on the perfect crystal, and the semilocal search for the defect's structures."]}}